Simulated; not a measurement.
{"material": "amorphous Mg₀.₈Ga₀.₂O₁.₁ on monolayer WSe₂", "family": "amorphous insulators on monolayer channels", "design": {"channel": "WSe2", "host": "Mg", "guest": "Ga", "share": 0.2, "nitrogen": 0}, "what": "one periodic stack of amorphous Mg₀.₈Ga₀.₂O₁.₁ and monolayer WSe₂, with two interfaces", "formula": "Ga14Mg56W12H8O81Se24", "method": "A stack is periodic, with one perfect trigonal prismatic sheet of 12 formula units between the two faces of a film of the insulator. The film was melted and quenched alone by the learned potential PET-MAD, with every mass set to 25 u, and four hydrogens on each face, which extra anions balance (two H₂O in an oxide). Restraints kept it within 21 Å, the anions apart, and each hydrogen on an anion near its face. That potential, with D3's dispersion, laid the sheet on the film and set the stack's height. Then r²SCAN+rVV10 relaxed its atoms for up to about eight steps at Γ, and r²SCAN at one other k-point lined up the sheet and the film's middle by the potentials at their atoms. The insulator's edges are medians over 6 cells of the glass alone, which PET-MAD quenched and r²SCAN relaxed. They are from PBE0 with 1/ε∞ of exact exchange, in one snapshot of PET-MAD's zero-point and 300 K vibrations. The sheet is cut from the 2H crystal, as r²SCAN+rVV10 relaxes that. Its edges are the free sheet's in HSE06, each moved as spin–orbit coupling moves r²SCAN's. The code is our DFT code, but for the crystal, the spin–orbit shifts and the glass's ε∞, which are VASP's.", "check_against_measurements": {"summary": "This method failed its check, against 20 barriers for holes by photoemission on MoS₂ and WS₂ of one or more layers. A change of insulator was 1.31 eV off (root mean square), where 0.5 was allowed and predicting no change gives 1.28. The values were 1.0 eV off, and the worst, one each of TiO₂ and ZnO, 2.5 eV. Three changes of channel on silica were 0.95 eV off, against 0.57. Six conduction edges by internal photoemission were from 0.4 eV too low to 1.4 eV too high. These figures are from before hydrogen was tethered to the anions in the melt. The channel's gap, which the barrier for electrons subtracts, is unchecked, as are the density, the permittivity and the bonds.", "properties": {}}, "caveats": ["The barriers rest on the dipoles of the film's faces, which the potential and the assumed amount of hydrogen set, and the standard errors leave that out. The potential feels no long-range field, and nothing keeps a film unpolarised. So a stack's barriers are for the film's middle, between faces whose own can differ by 2 eV. An insulator that is grown on a sheet may meet it quite differently, and its screening of the sheet's gap isn't included.", "A stack has a gap if r²SCAN gives it over 0.3 eV at its one k-point. The others are averaged in, and the mean is unsound if they are the majority.", "By our own rule, a cell is partly crystallised if its cations' strongest Bragg peak is over half a perfect crystal's. Glassy ones have 0.15 to 0.4 of it, and some lie between.", "The hybrid's gaps of these glasses can miss those of real films by about 2 eV either way. Silica's is 9.9 eV against a measured 8.9 (Afanas'ev and Stesmans, 2000).", "The quick quench leaves defects in some films, such as molecules of water, or silicon with under four anions."], "this_stack": {"electron_barrier_ev": 1.365, "hole_barrier_ev": 2.21, "r2scan_gap_at_one_k_point_ev": 2.156}, "mean_of_all_stacks": {"electron_barrier_ev": 1.534, "hole_barrier_ev": 2.04, "percent_with_a_gap": 100.0}, "partly_crystallised": false, "strongest_bragg_peak_of_the_cations": 0.285, "closest_pair_across_without_hydrogen": {"atoms": "Se–O", "angstrom": 2.82}, "hydrogens_on_no_anion": 0, "oxygens_with_two_or_more_hydrogens": 0, "quench_ps": 15.3, "structure_from_learned_potential": {"lattice_angstrom": [[11.424, 0.0, 0.0], [-5.712, 9.894, 0.0], [0.0, 0.0, 25.125]], "sites_fractional": [["W", 0.1727, 0.6721, 0.0667], ["Se", 0.8404, 0.3395, 0.0007], ["Se", 0.8416, 0.3406, 0.1329], ["W", 0.3398, 0.0069, 0.0671], ["Se", 0.0073, 0.6731, 0.0001], ["Se", 0.0069, 0.6727, 0.1329], ["W", 0.1748, 0.1736, 0.0666], ["Se", 0.8417, 0.8409, 0.0005], ["Se", 0.8411, 0.8394, 0.1321], ["W", 0.3392, 0.5053, 0.0652], ["Se", 0.0082, 0.1731, 0.0004], ["Se", 0.0089, 0.1748, 0.1332], ["W", 0.5073, 0.8398, 0.0663], ["Se", 0.173, 0.5065, 0.9996], ["Se", 0.1746, 0.5063, 0.1325], ["W", 0.507, 0.3405, 0.0662], ["Se", 0.1744, 0.0067, 0.0003], ["Se", 0.1738, 0.0068, 0.1331], ["W", 0.6734, 0.6727, 0.0657], ["Se", 0.3407, 0.339, 0.9992], ["Se", 0.341, 0.3411, 0.1324], ["W", 0.843, 0.0077, 0.0673], ["Se", 0.5072, 0.6737, 0.9994], ["Se", 0.5043, 0.6721, 0.1306], ["W", 0.6751, 0.1733, 0.0673], ["Se", 0.34, 0.8403, 0.0017], ["Se", 0.3405, 0.8395, 0.1327], ["W", 0.8408, 0.5069, 0.0664], ["Se", 0.5078, 0.1733, 0.0014], ["Se", 0.5075, 0.1739, 0.1329], ["W", 0.0082, 0.8399, 0.0665], ["Se", 0.6742, 0.5064, 0.9998], ["Se", 0.6737, 0.5064, 0.1321], ["W", 0.0081, 0.3402, 0.0665], ["Se", 0.6774, 0.0068, 0.002], ["Se", 0.6738, 0.0054, 0.133], ["Mg", 0.2147, 0.0558, 0.8012], ["O", 0.467, 0.5667, 0.8167], ["O", 0.2305, 0.0719, 0.3976], ["O", 0.8036, 0.146, 0.3888], ["O", 0.964, 0.1516, 0.6906], ["O", 0.3893, 0.9233, 0.7165], ["Mg", 0.0493, 0.5866, 0.3796], ["Mg", 0.798, 0.9753, 0.7194], ["Mg", 0.4498, 0.5592, 0.7342], ["Mg", 0.5873, 0.0504, 0.4125], ["O", 0.5105, 0.8231, 0.8339], ["Ga", 0.2543, 0.9266, 0.3748], ["O", 0.8451, 0.1899, 0.881], ["O", 0.2651, 0.8455, 0.5717], ["Mg", 0.6755, 0.2663, 0.6307], ["Mg", 0.2165, 0.8047, 0.7523], ["O", 0.2632, 0.7279, 0.8788], ["Mg", 0.9023, 0.6553, 0.7966], ["O", 0.8389, 0.4276, 0.3826], ["Mg", 0.4941, 0.6985, 0.5945], ["Mg", 0.9952, 0.491, 0.5049], ["O", 0.8879, 0.8652, 0.7126], ["Mg", 0.0832, 0.5041, 0.8177], ["O", 0.5026, 0.2073, 0.7292], ["O", 0.1256, 0.5674, 0.3028], ["Mg", 0.2651, 0.8179, 0.4856], ["O", 0.0796, 0.2537, 0.5662], ["O", 0.9592, 0.9897, 0.3654], ["O", 0.8769, 0.7856, 0.4402], ["O", 0.643, 0.8212, 0.429], ["Mg", 0.503, 0.995, 0.2909], ["O", 0.184, 0.427, 0.8523], ["Mg", 0.7939, 0.1257, 0.3119], ["O", 0.2836, 0.3492, 0.347], ["O", 0.8439, 0.9909, 0.5839], ["O", 0.7494, 0.2801, 0.6999], ["O", 0.6333, 0.7382, 0.5302], ["Ga", 0.7818, 0.5373, 0.5601], ["O", 0.3227, 0.2341, 0.5071], ["O", 0.0643, 0.8427, 0.7828], ["O", 0.9982, 0.2491, 0.3001], ["O", 0.5379, 0.8913, 0.5788], ["O", 0.0691, 0.1124, 0.8073], ["O", 0.7772, 0.9513, 0.8011], ["O", 0.1004, 0.5293, 0.5708], ["Mg", 0.597, 0.0998, 0.729], ["O", 0.4919, 0.1201, 0.5213], ["Mg", 0.708, 0.0237, 0.6138], ["Ga", 0.0602, 0.8988, 0.6919], ["Mg", 0.208, 0.6926, 0.6215], ["Mg", 0.3014, 0.3762, 0.8182], ["Ga", 0.9121, 0.9398, 0.2927], ["Mg", 0.3863, 0.1266, 0.4551], ["Mg", 0.6899, 0.6074, 0.2937], ["Mg", 0.1197, 0.1894, 0.7339], ["Mg", 0.6893, 0.6963, 0.4611], ["O", 0.4624, 0.8166, 0.2558], ["O", 0.5632, 0.5064, 0.4406], ["O", 0.2297, 0.6379, 0.7725], ["Mg", 0.6011, 0.5044, 0.8117], ["O", 0.3152, 0.9154, 0.3096], ["O", 0.9516, 0.328, 0.7902], ["Mg", 0.7901, 0.3092, 0.8285], ["O", 0.0883, 0.979, 0.6241], ["O", 0.572, 0.672, 0.3292], ["Ga", 0.1625, 0.2413, 0.5], ["Mg", 0.471, 0.4628, 0.3664], ["O", 0.4825, 0.1163, 0.6225], ["Mg", 0.9808, 0.7145, 0.4747], ["O", 0.3417, 0.9974, 0.8249], ["O", 0.2688, 0.3895, 0.7347], ["O", 0.0834, 0.7728, 0.3786], ["Mg", 0.4812, 0.8256, 0.6998], ["O", 0.1105, 0.6392, 0.4604], ["Mg", 0.4391, 0.4478, 0.5032], ["Mg", 0.2069, 0.5225, 0.7093], ["O", 0.5903, 0.7465, 0.7313], ["Mg", 0.8277, 0.9999, 0.419], ["Mg", 0.9321, 0.7948, 0.3675], ["Ga", 0.6675, 0.3096, 0.3459], ["O", 0.0808, 0.4332, 0.3999], ["Ga", 0.5168, 0.477, 0.6175], ["O", 0.4019, 0.508, 0.5747], ["O", 0.8315, 0.515, 0.4921], ["O", 0.9476, 0.5446, 0.8461], ["O", 0.1338, 0.895, 0.4937], ["Ga", 0.5164, 0.7673, 0.3756], ["O", 0.3882, 0.7369, 0.4885], ["O", 0.6687, 0.382, 0.8162], ["O", 0.2076, 0.0738, 0.7191], ["O", 0.5897, 0.2359, 0.4167], ["Mg", 0.3994, 0.3, 0.7227], ["Mg", 0.4278, 0.2249, 0.5716], ["Mg", 0.9264, 0.909, 0.795], ["Mg", 0.6787, 0.3879, 0.7354], ["O", 0.2511, 0.4257, 0.485], ["Mg", 0.691, 0.1964, 0.5113], ["O", 0.6856, 0.0311, 0.4839], ["Ga", 0.9046, 0.315, 0.414], ["O", 0.5919, 0.4257, 0.5589], ["O", 0.6563, 0.1841, 0.2994], ["Mg", 0.0992, 0.8682, 0.5696], ["Mg", 0.1619, 0.1546, 0.3448], ["O", 0.0904, 0.0606, 0.2715], ["Mg", 0.7851, 0.7992, 0.581], ["Ga", 0.6308, 0.7689, 0.8038], ["O", 0.867, 0.7621, 0.2967], ["Mg", 0.2171, 0.4533, 0.5614], ["Mg", 0.7259, 0.6706, 0.7086], ["O", 0.003, 0.1022, 0.4715], ["O", 0.4088, 0.3067, 0.6417], ["O", 0.035, 0.4552, 0.6763], ["Mg", 0.161, 0.4171, 0.3344], ["O", 0.7692, 0.9592, 0.2719], ["O", 0.6559, 0.9923, 0.6866], ["Mg", 0.3024, 0.7368, 0.3034], ["Mg", 0.684, 0.022, 0.847], ["O", 0.5744, 0.9384, 0.3506], ["Ga", 0.405, 0.9016, 0.8564], ["Mg", 0.8877, 0.1354, 0.527], ["Mg", 0.0626, 0.9763, 0.4451], ["Mg", 0.2518, 0.576, 0.4433], ["Mg", 0.9437, 0.5657, 0.6759], ["Mg", 0.0161, 0.1015, 0.6204], ["O", 0.8993, 0.722, 0.5612], ["O", 0.3329, 0.6561, 0.3714], ["Mg", 0.3645, 0.0652, 0.6851], ["O", 0.6449, 0.6556, 0.6335], ["Mg", 0.949, 0.3747, 0.6072], ["Ga", 0.5702, 0.8464, 0.4988], ["Ga", 0.4415, 0.9818, 0.5732], ["Mg", 0.9156, 0.288, 0.7166], ["O", 0.6352, 0.6701, 0.2302], ["O", 0.887, 0.2994, 0.4876], ["Mg", 0.0152, 0.238, 0.8403], ["O", 0.104, 0.7563, 0.6764], ["O", 0.542, 0.0004, 0.9049], ["O", 0.6382, 0.131, 0.8047], ["Mg", 0.5004, 0.1922, 0.8089], ["O", 0.3795, 0.9552, 0.4287], ["O", 0.832, 0.5767, 0.7279], ["O", 0.3503, 0.6598, 0.6579], ["O", 0.8264, 0.4592, 0.6137], ["Ga", 0.6034, 0.7933, 0.269], ["O", 0.621, 0.4402, 0.3342], ["O", 0.3665, 0.2562, 0.807], ["Mg", 0.3426, 0.6315, 0.8385], ["Mg", 0.6935, 0.4363, 0.4347], ["O", 0.5653, 0.4829, 0.7303], ["O", 0.7762, 0.205, 0.5834], ["O", 0.7557, 0.7024, 0.8122], ["H", 0.0239, 0.2324, 0.2657], ["H", 0.1303, 0.0227, 0.2487], ["H", 0.0627, 0.5407, 0.2738], ["H", 0.7014, 0.7125, 0.2023], ["H", 0.539, 0.0756, 0.9208], ["H", 0.9647, 0.5792, 0.8819], ["H", 0.8451, 0.1957, 0.9192], ["H", 0.2518, 0.7266, 0.9169]]}, "structure_after_r2scan": {"lattice_angstrom": [[11.424, 0.0, 0.0], [-5.712, 9.894, 0.0], [0.0, 0.0, 25.125]], "sites_fractional": [["W", 0.1921, 0.7035, 0.0688], ["Se", 0.8589, 0.3696, 0.0024], ["Se", 0.8593, 0.3712, 0.1356], ["W", 0.3584, 0.0366, 0.0687], ["Se", 0.0259, 0.7038, 0.002], ["Se", 0.0252, 0.7029, 0.1352], ["W", 0.193, 0.204, 0.069], ["Se", 0.8595, 0.8718, 0.0027], ["Se", 0.8592, 0.869, 0.1353], ["W", 0.3583, 0.5368, 0.0676], ["Se", 0.0259, 0.2033, 0.003], ["Se", 0.0275, 0.2051, 0.1363], ["W", 0.5248, 0.871, 0.0683], ["Se", 0.1907, 0.5362, 0.0019], ["Se", 0.1932, 0.5372, 0.1352], ["W", 0.5254, 0.3702, 0.0682], ["Se", 0.1922, 0.0372, 0.0022], ["Se", 0.1925, 0.0368, 0.1354], ["W", 0.691, 0.7035, 0.0681], ["Se", 0.3585, 0.3695, 0.0016], ["Se", 0.36, 0.3718, 0.135], ["W", 0.8606, 0.0377, 0.0703], ["Se", 0.5251, 0.7048, 0.001], ["Se", 0.5226, 0.7039, 0.1333], ["W", 0.6929, 0.2038, 0.0694], ["Se", 0.358, 0.8702, 0.0026], ["Se", 0.3587, 0.8704, 0.1355], ["W", 0.859, 0.5367, 0.0683], ["Se", 0.5262, 0.2032, 0.0025], ["Se", 0.5251, 0.2038, 0.1353], ["W", 0.0261, 0.8701, 0.0687], ["Se", 0.6921, 0.5371, 0.0016], ["Se", 0.6922, 0.5363, 0.1342], ["W", 0.0257, 0.3703, 0.0691], ["Se", 0.6962, 0.0377, 0.0042], ["Se", 0.6912, 0.0362, 0.1362], ["Mg", 0.2122, 0.047, 0.8031], ["O", 0.4618, 0.5612, 0.8168], ["O", 0.2265, 0.0678, 0.396], ["O", 0.7984, 0.14, 0.3853], ["O", 0.9598, 0.1405, 0.6906], ["O", 0.3838, 0.9136, 0.7221], ["Mg", 0.0471, 0.5815, 0.3782], ["Mg", 0.7924, 0.9633, 0.7191], ["Mg", 0.4478, 0.5526, 0.7346], ["Mg", 0.5816, 0.0439, 0.4104], ["O", 0.5083, 0.8176, 0.8346], ["Ga", 0.252, 0.9245, 0.372], ["O", 0.8445, 0.1824, 0.8819], ["O", 0.2588, 0.8381, 0.57], ["Mg", 0.6669, 0.2574, 0.632], ["Mg", 0.2046, 0.7888, 0.7519], ["O", 0.2772, 0.7325, 0.8833], ["Mg", 0.8977, 0.6464, 0.7995], ["O", 0.8353, 0.4228, 0.3813], ["Mg", 0.4903, 0.6931, 0.5942], ["Mg", 0.9907, 0.4805, 0.503], ["O", 0.886, 0.8553, 0.7135], ["Mg", 0.0763, 0.4889, 0.816], ["O", 0.4994, 0.1987, 0.7298], ["O", 0.1231, 0.5632, 0.3002], ["Mg", 0.2595, 0.8115, 0.4825], ["O", 0.074, 0.2435, 0.5647], ["O", 0.9537, 0.979, 0.3658], ["O", 0.8683, 0.7659, 0.4375], ["O", 0.6394, 0.8143, 0.4274], ["Mg", 0.5017, 0.9922, 0.2891], ["O", 0.1787, 0.4183, 0.8529], ["Mg", 0.7982, 0.1291, 0.3081], ["O", 0.281, 0.3446, 0.3455], ["O", 0.8364, 0.983, 0.5833], ["O", 0.7459, 0.2714, 0.7005], ["O", 0.6287, 0.7305, 0.5289], ["Ga", 0.7755, 0.5285, 0.5596], ["O", 0.3178, 0.2266, 0.5065], ["O", 0.0623, 0.8322, 0.7882], ["O", 0.0015, 0.246, 0.2981], ["O", 0.5335, 0.8848, 0.5764], ["O", 0.0667, 0.1041, 0.8075], ["O", 0.7749, 0.9427, 0.801], ["O", 0.093, 0.5205, 0.5699], ["Mg", 0.5947, 0.0921, 0.7309], ["O", 0.4875, 0.1134, 0.5202], ["Mg", 0.7013, 0.0172, 0.6134], ["Ga", 0.0563, 0.8923, 0.6893], ["Mg", 0.2019, 0.6854, 0.6197], ["Mg", 0.2959, 0.3703, 0.8166], ["Ga", 0.9084, 0.9347, 0.2931], ["Mg", 0.3814, 0.1213, 0.4538], ["Mg", 0.6821, 0.6022, 0.2922], ["Mg", 0.1162, 0.1785, 0.7337], ["Mg", 0.6829, 0.6875, 0.4594], ["O", 0.4589, 0.814, 0.2526], ["O", 0.5573, 0.4976, 0.4394], ["O", 0.2224, 0.6256, 0.7723], ["Mg", 0.5945, 0.4951, 0.8129], ["O", 0.3136, 0.917, 0.3062], ["O", 0.9448, 0.3136, 0.7897], ["Mg", 0.7862, 0.3001, 0.8287], ["O", 0.0802, 0.9708, 0.6221], ["O", 0.565, 0.6657, 0.3285], ["Ga", 0.1571, 0.2323, 0.4987], ["Mg", 0.4673, 0.4555, 0.3655], ["O", 0.4747, 0.1042, 0.6227], ["Mg", 0.9714, 0.7039, 0.4772], ["O", 0.3445, 0.0049, 0.8349], ["O", 0.2648, 0.3822, 0.7336], ["O", 0.0843, 0.7681, 0.3736], ["Mg", 0.4761, 0.8181, 0.7013], ["O", 0.1039, 0.6319, 0.4591], ["Mg", 0.4342, 0.4402, 0.5026], ["Mg", 0.2035, 0.5146, 0.7076], ["O", 0.5883, 0.7398, 0.7316], ["Mg", 0.8207, 0.9951, 0.4174], ["Mg", 0.9263, 0.7804, 0.3653], ["Ga", 0.6652, 0.3055, 0.3443], ["O", 0.0761, 0.4261, 0.3982], ["Ga", 0.5134, 0.4716, 0.6157], ["O", 0.396, 0.5026, 0.5746], ["O", 0.8252, 0.5011, 0.4925], ["O", 0.9438, 0.5308, 0.847], ["O", 0.1271, 0.8875, 0.4911], ["Ga", 0.5075, 0.758, 0.3762], ["O", 0.3852, 0.7329, 0.4845], ["O", 0.6656, 0.3748, 0.8176], ["O", 0.2018, 0.0601, 0.7194], ["O", 0.5857, 0.2301, 0.4144], ["Mg", 0.3989, 0.2938, 0.722], ["Mg", 0.4236, 0.2175, 0.5709], ["Mg", 0.9245, 0.8998, 0.7957], ["Mg", 0.6762, 0.3805, 0.7364], ["O", 0.245, 0.4178, 0.4845], ["Mg", 0.6866, 0.1896, 0.5103], ["O", 0.6828, 0.0248, 0.4819], ["Ga", 0.8998, 0.3077, 0.4122], ["O", 0.5855, 0.4212, 0.5562], ["O", 0.6556, 0.181, 0.2969], ["Mg", 0.096, 0.8649, 0.5671], ["Mg", 0.1576, 0.1514, 0.3443], ["O", 0.0869, 0.0544, 0.2709], ["Mg", 0.7808, 0.792, 0.5796], ["Ga", 0.6267, 0.7606, 0.8045], ["O", 0.8613, 0.756, 0.2942], ["Mg", 0.2093, 0.4425, 0.5611], ["Mg", 0.7232, 0.6615, 0.7086], ["O", 0.9974, 0.0932, 0.4697], ["O", 0.4116, 0.3025, 0.6413], ["O", 0.0297, 0.4471, 0.6758], ["Mg", 0.1636, 0.4183, 0.3333], ["O", 0.7669, 0.9566, 0.2719], ["O", 0.6505, 0.9837, 0.6867], ["Mg", 0.298, 0.7355, 0.3015], ["Mg", 0.6852, 0.0145, 0.8473], ["O", 0.5626, 0.9267, 0.3493], ["Ga", 0.4123, 0.9048, 0.8584], ["Mg", 0.8823, 0.1264, 0.5254], ["Mg", 0.0552, 0.9666, 0.4415], ["Mg", 0.2462, 0.568, 0.4422], ["Mg", 0.9387, 0.5582, 0.6768], ["Mg", 0.009, 0.0939, 0.6193], ["O", 0.8949, 0.7141, 0.5587], ["O", 0.324, 0.6468, 0.3693], ["Mg", 0.3613, 0.0533, 0.6871], ["O", 0.6424, 0.6485, 0.6331], ["Mg", 0.9397, 0.3691, 0.607], ["Ga", 0.5667, 0.8405, 0.4978], ["Ga", 0.4358, 0.9741, 0.5715], ["Mg", 0.9121, 0.2776, 0.7157], ["O", 0.6342, 0.6735, 0.2289], ["O", 0.8824, 0.2894, 0.4857], ["Mg", 0.0113, 0.2277, 0.8404], ["O", 0.0995, 0.7495, 0.6766], ["O", 0.5504, 0.9987, 0.9081], ["O", 0.6319, 0.1211, 0.807], ["Mg", 0.4964, 0.188, 0.8104], ["O", 0.3749, 0.951, 0.4265], ["O", 0.8303, 0.5689, 0.7302], ["O", 0.346, 0.6559, 0.6574], ["O", 0.8166, 0.4526, 0.6153], ["Ga", 0.5989, 0.7921, 0.2705], ["O", 0.6165, 0.4345, 0.3315], ["O", 0.3637, 0.2529, 0.8055], ["Mg", 0.3373, 0.6265, 0.8398], ["Mg", 0.6903, 0.4303, 0.4342], ["O", 0.5634, 0.4765, 0.7313], ["O", 0.769, 0.1989, 0.583], ["O", 0.7503, 0.6934, 0.8146], ["H", 0.0308, 0.2296, 0.2643], ["H", 0.1301, 0.0092, 0.2547], ["H", 0.0584, 0.5356, 0.2718], ["H", 0.7152, 0.7256, 0.2082], ["H", 0.5559, 0.0834, 0.917], ["H", 0.9503, 0.5562, 0.884], ["H", 0.8413, 0.1813, 0.9202], ["H", 0.2084, 0.73, 0.9065]]}, "definitions": "The barrier for holes is the channel's valence edge less the insulator's, and that for electrons is the insulator's conduction edge less the channel's. By our own rule, the glass's valence edge passes over one filled level for every 20 anions, which in oxides usually puts it 0.2 to 0.7 eV under the highest, and with nitrogen can put it further. Its conduction edge passes over up to as many empty levels that are spread over fewer than ten atoms.", "run_times": ["r²SCAN and HSE06 on the channel in our DFT code, 2 runs (3 to 12 atoms): 24 to 45 s each on 16 vCPUs (AMD EPYC, Intel Xeon).", "melt, quench and vibrations of the glass with PET-MAD, 6 runs (126 atoms): 2,726 to 3,379 s each on 4 vCPUs (AMD EPYC).", "r²SCAN relaxation of the glass in our DFT code, 6 runs (126 atoms): 96 to 227 s each on 16 vCPUs (AMD EPYC).", "levels of the glass in our DFT code, once with HSE06 and twice with dielectric-dependent PBE0, 6 runs (126 atoms): 321 to 551 s each on 16 vCPUs (AMD EPYC).", "melt and quench of the film with PET-MAD, 16 runs (159 atoms): 1,903 to 3,832 s each on 4 vCPUs (AMD EPYC).", "relaxation of the sheet on the film with PET-MAD and D3, 16 runs (195 atoms): 452 to 760 s each on 4 vCPUs (AMD EPYC).", "r²SCAN+rVV10 relaxation of the stack in our DFT code, 16 runs (195 atoms): 82 to 324 s each on 16 vCPUs (AMD EPYC, Intel Xeon)."]}